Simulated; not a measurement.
{"step": "CH3OH* → CH2OH* + H*", "covered_by": "PF3*, 4 in the cell, or 3.6 a nm²", "face": "Mo(110)", "about": "Part of a network of reactions for the thermal atomic layer deposition of Mo on itself. The slab was cut from the crystal at rev-vdW-DF2's lattice (a = 3.149 Å), and is 6.7 Å thick, with its lowest 50% of atoms held. In rev-vdW-DF2's tests of this slab with Cl, CO and an adatom, a finer k-mesh than the energies' moved an energy of adsorption by up to 0.03 eV (1.5%), a wider cell (where the site was the same) by 0.02 eV (0.8%), and more held layers by 0.02 eV (0.9%), where the percentages are of those energies' mean size. ", "method": "Plane-wave PAW DFT in our DFT code. rev-vdW-DF2 made the structures and vibrations, from starts that learned potentials proposed, and r²SCAN+rVV10, optB88-vdW and RPBE are single points on those structures. optB88-vdW is close kin to rev-vdW-DF2, so their agreement shows little. RPBE has no dispersion, so it binds large fragments too weakly, to the slab and to each other. A star marks what is adsorbed. Energies are electronic, with no zero-point energy unless they say so. PET-MAD ran with D3 dispersion. The slab is Mo64, with its lowest 32 atoms held, in a cell of 1.12 nm² by 25 Å, with a dipole correction. Its k-mesh is 2×2 shifted for structures and 3×3 for energies, which are extrapolated from a Gaussian smearing of 0.2 eV. Each energy had a search for lower electronic states. rev-vdW-DF2's also tested for a magnet, and the other methods have spin only where it found one. In a bond or a structure the slab's atoms are marked (s) and the layer's (l), and z is from the slab's highest atom under the layer alone. Atoms count as bonded within 1.22 times the sum of their covalent radii plus 0.1 Å, and hollows of different stacking aren't told apart. Wavenumbers are with the slab held still, so by the reduced mass the stretch of a bond to one of its atoms is too low, by up to about half where that atom is much the lighter. The layer is held still too, so the stretch of a heavy atom's bond to one of its light atoms can be several times too low. The layer's copies are spectators, and whatever the equation names is added to them. Every structure has that same count, which stay whole on the slab but are arranged anew, and its energy is taken against the layer alone, as its own search arranged it, which needn't be the lowest way. What is added can squeeze the spectators into the rest of a small cell, which can cost more than on a wide face at this coverage. Only a metal atom that is added, bare or in a complex, may bond to spectators, and not if one of its ligands is their like. Any other bond to one counts as another species, and so as another step. Whether such a layer would form, or last at a process's temperature, isn't tested here. Each reactant and product is at its lowest found, in a cell of its own with the whole layer.", "the_layer_alone_in_rev-vdW-DF2": {"copies_by_their_bonds": {"P to 2 Mo": 4}}, "search": "The learned potential PET-MAD began 18 scans and 40 guesses with the bonds half made, tried tops in 112 further arrangements of the spectators, and refined the lowest. DFT tried 3 of its lowest paths, and a lower one may exist. Moves between sites, of the spectators too, are taken to be faster than the step.", "known_errors": ["Against 15 barriers of small molecules on Ru, Rh, Ir and NiAl, derived from measurements (three are those of functionals that match molecular beams, one of them RPBE), the mean absolute error was 0.41 eV (46% of the mean size) in rev-vdW-DF2, 0.50 (55%) in r²SCAN+rVV10, 0.35 (39%) in optB88-vdW and 0.16 (18%) in RPBE. On average rev-vdW-DF2 put the 7 from the gas 0.56 eV (77%) too low, the 5 splittings on the surface 0.29 eV (31%) too low and the 3 recombinations 0.28 eV (22%) too high. In rev-vdW-DF2, 29 differences between them of over 0.2 eV (0.87 on average) were 58% off, and 86% had the right sign. So rev-vdW-DF2 missed our pass mark (0.2 eV and 25%, with differences under 50% off and 85% right in sign). RPBE met it. Trends between faces are barely tested. No measured case had a halogen, a precursor or a large ligand, or was on Mo or a silicide.", "That check is of clean faces. Among spectators only two values were checked, water's binding among O on Ru and CO's barrier to burning among O on Rh (with 0.44 of a layer, against the measured 0.5), and the mean absolute error was 0.18 eV (20% of the mean size) in rev-vdW-DF2, 0.33 (37%) in r²SCAN+rVV10, 0.18 (21%) in optB88-vdW and 0.27 (30%) in RPBE. These are too few for a pass.", "A lower arrangement may exist. A fragment that is no step's reactant has seldom had such a start.", "Of 161 random states and tops on covered faces, a search twice as long from another seed found one lower by over 0.1 eV for 29 (18%), by 1.12 eV at most, and only a higher one for 25. It found one for 1 of the 2 that had none.", "In 14 random cases with no spin in the narrower cells, VASP's r²SCAN+rVV10 gave the saddles' heights over their two ends within 0.008 eV of this program's on average (1.0% of their mean size), and 0.04 eV at worst."], "outcome": "The top is a saddle that was converged on DFT's forces, with a negative curvature along its mode. DFT relaxations from its two sides gave the structures before and after it. Those could stop at 0.05 eV/Å, so either may be a shelf and no true minimum.", "top_above_the_reactants_eV": {"covered": {"rev-vdW-DF2": 0.76, "r²SCAN+rVV10": 0.84, "optB88-vdW": 0.86, "RPBE": 0.87, "range": "0.11 eV, 13% of their mean size (0.10 eV without RPBE)"}, "clean": {"rev-vdW-DF2": 0.69, "r²SCAN+rVV10": 0.72, "optB88-vdW": 0.78, "RPBE": 0.91}}, "top_above_the_free_molecule_eV": {"covered": {"rev-vdW-DF2": -0.43, "r²SCAN+rVV10": -0.47, "optB88-vdW": -0.42, "RPBE": 0.44, "range": "0.91 eV, 207% of their mean size (0.05 eV without RPBE)", "signs": "differ, but only by RPBE's"}, "clean": {"rev-vdW-DF2": -0.15, "r²SCAN+rVV10": -0.25, "optB88-vdW": -0.09, "RPBE": 0.63}}, "top_above_the_products_eV": {"covered": {"rev-vdW-DF2": 1.2, "r²SCAN+rVV10": 1.3, "optB88-vdW": 1.16, "RPBE": 1.16, "range": "0.14 eV, 12% of their mean size (0.14 eV without RPBE)"}, "clean": {"rev-vdW-DF2": 1.25, "r²SCAN+rVV10": 1.38, "optB88-vdW": 1.25, "RPBE": 1.17}}, "reaction_energy_eV": {"covered": {"rev-vdW-DF2": -0.43, "r²SCAN+rVV10": -0.46, "optB88-vdW": -0.3, "RPBE": -0.3, "range": "0.16 eV, 43% of their mean size (0.16 eV without RPBE)", "signs": "agree"}, "clean": {"rev-vdW-DF2": -0.56, "r²SCAN+rVV10": -0.66, "optB88-vdW": -0.47, "RPBE": -0.26}}, "rise_of_the_top_from_the_clean_face_eV": {"rev-vdW-DF2": -0.29, "r²SCAN+rVV10": -0.22, "optB88-vdW": -0.33, "RPBE": -0.2, "range": "0.13 eV, 50% of their mean size (0.11 eV without RPBE)", "signs": "agree"}, "rates": {"about": "By transition-state theory, at kT/h over the highest in free energy of the top and the two sides, with no tunnelling, diffusion or count of equivalent paths. Where two fragments meet, a constant is per site, and is to be multiplied by both coverages. The adsorbate's atoms vibrate harmonically on a rigid slab, with imaginary modes and those under 50 cm⁻¹ raised to that, which understates the entropy of what is loosely bound. They leave out the layer's own vibrations and the entropy of its arrangements.", "°C": [200, 300, 400], "forward": {"rev-vdW-DF2_zero_point_change_to_the_top_eV": -0.18, "rev-vdW-DF2_prefactor_over_the_top_at_300_°C_per_s": "1.6e+12", "log10_rate_constant_per_s": {"rev-vdW-DF2": [5.9, 7.0, 7.8], "r²SCAN+rVV10": [5.1, 6.4, 7.3], "optB88-vdW": [4.9, 6.2, 7.1], "RPBE": [4.8, 6.1, 7.1], "range": [1.1, 0.9, 0.7], "range_without_RPBE": [1.0, 0.8, 0.7]}}, "backward": {"rev-vdW-DF2_zero_point_change_to_the_top_eV": 0.01, "rev-vdW-DF2_prefactor_over_the_top_at_300_°C_per_s": "1.0e+13", "log10_rate_constant_per_s": {"rev-vdW-DF2": [0.1, 2.4, 4.0], "r²SCAN+rVV10": [-1.0, 1.5, 3.2], "optB88-vdW": [0.5, 2.7, 4.3], "RPBE": [0.5, 2.7, 4.3], "range": [1.5, 1.2, 1.1], "range_without_RPBE": [1.5, 1.2, 1.1]}}, "from_the_gas": {"about": "Of an ideal gas that is trapped at every collision, and then either leaves or takes this step, on 15 sites a nm². It assumes a free way to where the path begins, which may be a ready hole in the layer, so the real chance may be orders of magnitude lower.", "collisions_per_site_and_s_at_10_Pa": [14000.0, 13000.0, 12000.0], "log10_chance_per_collision_if_the_way_in_is_free": {"rev-vdW-DF2": [-0.1, -0.3, -0.7], "r²SCAN+rVV10": [0.0, -0.2, -0.5], "optB88-vdW": [-0.1, -0.4, -0.8], "RPBE": [-8.4, -7.7, -7.1], "range": [8.4, 7.5, 6.6], "range_without_RPBE": [0.1, 0.2, 0.3]}}}, "in_rev-vdW-DF2": {"apart": {"CH3OH*": "O to 1 Mo", "CH2OH*": "C to 2 Mo; O to 1 Mo", "H*": "H to 3 Mo"}, "along_the_path": {"before": {"eV_against_the_top_on_the_structures_mesh": -0.69, "parting_C1–H4_Å": 1.1, "bonded": "O to 1 Mo"}, "top": {"eV_against_the_top_on_the_structures_mesh": 0.0, "parting_C1–H4_Å": 1.5, "bonded": "C to 1 Mo; H to 1 Mo; O to 1 Mo"}, "after": {"eV_against_the_top_on_the_structures_mesh": -1.24, "parting_C1–H4_Å": 2.82, "bonded": "C to 2 Mo; H to 3 Mo; O to 1 Mo"}}, "at_the_top": {"bonds_to_the_slab_Å": {"C1–Mo(s)": [2.42], "H4–Mo(s)": [1.85], "O5–Mo(s)": [2.2]}, "own_bonds_Å": {"C1–H2": 1.1, "C1–H3": 1.1, "C1–O5": 1.44, "O5–H6": 0.99}, "bader_charge_e": -0.26, "bader_charges_e": {"C1": 0.22, "H2": 0.09, "H3": 0.07, "H4": -0.15, "O5": -1.12, "H6": 0.63}, "work_function_eV": {"the_layer_alone": 5.43, "with_it": 5.22}, "wavenumbers_cm-1": "1088i 144 181 226 333 366 604 630 703 928 1111 1148 1311 1396 1607 2971 3032 3401", "to_the_nearest_spectators_Å": ["H6–F(l) 1.73", "H2–F(l) 2.31", "O5–F(l) 3.35"], "structure_Å": "C1 0.00 0.00 2.32; H2 0.79 0.72 2.56; H3 -0.73 -0.01 3.14; H4 -1.17 0.09 1.38; O5 0.58 -1.31 2.16; H6 0.11 -1.99 2.69; Mo(s) -0.11 0.79 0.04; Mo(s) 0.86 -1.78 0.03; F(l) -0.80 -3.32 3.32; F(l) 3.09 0.82 2.48; F(l) 3.74 -2.30 2.74"}}, "doubts": ["The barrier to getting through the layer from the gas has no estimate here, and may be what limits this step."], "run_times": ["a search for a fragment's layers with the learned potential PET-MAD (100 atoms): 1,724 s on 16 vCPUs (AMD EPYC).", "anneals by molecular dynamics, and relaxations with a learned potential, and not DFT (80 atoms): 136 s on one shared H100.", "relaxations with a learned potential, and not DFT (80 atoms): 2 s on one shared H100.", "rev-vdW-DF2 relaxation of a slab in our DFT code, 4 runs (80 atoms): 126 to 213 s each on 16 vCPUs (AMD EPYC).", "rev-vdW-DF2 single point on a slab in our DFT code, with a search for lower electronic states, 4 runs (80 to 86 atoms): 33 to 649 s each on 16 vCPUs (AMD EPYC, Intel Xeon).", "a search for a fragment's poses with the learned potential PET-MAD (70 atoms): 112 s on 16 vCPUs (AMD EPYC).", "a search for a step's saddles with the learned potential PET-MAD, 2 runs (70 to 86 atoms): 476 to 1,345 s each on 16 vCPUs (AMD EPYC).", "a search for a fragment's poses among spectators with the learned potential PET-MAD (86 atoms): 334 s on 16 vCPUs (AMD EPYC).", "rev-vdW-DF2 search for a saddle and its ends in our DFT code, with the learned potential PET-MAD choosing the steps (86 atoms): 1,231 s on 16 vCPUs (AMD EPYC).", "r²SCAN+rVV10 single point on a slab in our DFT code, with a search for lower electronic states, 2 runs (80 to 86 atoms): 241 to 244 s each on 16 vCPUs (AMD EPYC).", "optB88-vdW single point on a slab in our DFT code, with a search for lower electronic states, 2 runs (80 to 86 atoms): 58 to 75 s each on 16 vCPUs (AMD EPYC).", "RPBE single point on a slab in our DFT code, with a search for lower electronic states, 2 runs (80 to 86 atoms): 55 to 65 s each on 16 vCPUs (AMD EPYC).", "rev-vdW-DF2 force constants of an adsorbate by finite differences in our DFT code (86 atoms): 1,039 s on 16 vCPUs (Intel Xeon)."]}